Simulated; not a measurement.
{"formula": "Mg4AlSn", "space_group": "P4/mmm", "property": "Mössbauer parameters", "of": {"nucleus": "119Sn"}, "method": {"name": "r²SCAN", "program": "dft", "known_error": "In our tests its isomer shifts missed 27 measured ones by 0.12 mm/s on average, and its splittings were typically a quarter off, and too large for tin(II)."}, "notes": ["The parameters are for atoms at rest. Velocities are for the γ ray of 23.87 keV. The splitting has the sign of eQVzz, for the excited level's tabulated quadrupole moment Q of −132 mb (Stone, IAEA, INDC(NDS)-0833, 2021).", "The isomer shift is against CaSnO₃ or SnO₂, from the density at the nucleus by a straight line that is fitted to the measured shifts of 27 sites. How well it ranks similar crystals hasn't been tested.", "Spin–orbit coupling is left out, which can move the gradients at and beside Sn. In our tests it moved some heavy elements' by next to nothing, and Bi's in Bi₂Se₃ by over half."], "structure": {"cell": {"a": 4.707, "c": 6.785}, "sites": [["Mg", "4i", 0, 0.5, 0.2433], ["Al", "1a", 0, 0, 0], ["Sn", "1d", 0.5, 0.5, 0.5]], "relaxed_in": "r²SCAN", "starting_structure": "a calculated one from the Alexandria database"}, "values": {"sites": {"Sn": {"isomer_shift_mm_per_s": 1.85, "quadrupole_splitting_mm_per_s": -0.17, "Vzz_1e21_V_per_m2": 2.05, "asymmetry": 0, "Vzz_axis": "along c"}}}, "ground_state": {"method": "r²SCAN", "program": "dft", "energy_above_hull_meV_per_atom": 89, "magnetic_order": "none"}, "notes_on_the_results": {"notes": ["At Sn, a coarser mesh of k-points changes the quadrupole splitting by 0.01 mm/s.", "By Löwdin's projections, Sn's valence shell holds 1.72 s and 4.50 p electrons, of which the p orbital along the axis of Vzz holds 1.48 electrons, and the two across it 1.51 each on average. These counts move charge from anions to cations, so they compare only between sites with like neighbours, and to about 0.03 electron. In our tests an imbalance of under 0.2 electron followed the gradient poorly. In a few test crystals an s electron was worth about +3.6 mm/s of shift, and a p electron −0.4."]}, "run_times": {"this_property": ["r²SCAN single point with electric field gradients (6 atoms, 2,592 k-points): 6 s on 16 vCPUs (AMD EPYC).", "r²SCAN single point with electric field gradients (6 atoms, 1,200 k-points): 23 s on 4 vCPUs (Intel Xeon).", "r²SCAN single point (6 atoms, 576 k-points): 17 s on 4 vCPUs (Intel Xeon).", "Together these used 4.3 vCPU-minutes."]}}